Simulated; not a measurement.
{"formula": "V3O5", "space_group": "P-1", "property": "refractive index and optical absorption", "method": {"name": "r²SCAN+U by independent particles, moved to HSE06's gap, without excitons, local fields, phonons or spin–orbit coupling", "program": "dft", "known_error": "We have no test on magnets, and in our tests on 54 other crystals with direct gaps over 1.2 eV, it missed the refractive index measured below the gap by 3% on average."}, "notes": ["HSE06 can hold up moments and open a false gap in a compound that is really a metal, as many with one d electron or a mixed valence are.", "The onsets share the error of HSE06's gap. In our tests on seven magnetic oxides of Ti or V, HSE06's gap was 0.9 to 2.2 eV wider than the measured one.", "Coordinates of k are in the reciprocal axes of the conventional cell.", "The remaining notes are on the crystal's structure and ground state.", "In our tests on oxides, the gap in r²SCAN with a U missed measured ones by 0.5 eV on average, and was about as often too wide as too narrow.", "r²SCAN+U can choose the wrong magnetic order, or give one to a crystal that really has none.", "With a U, an order of the d orbitals can distort a crystal far more than it really does."], "caution": "Some of these results are doubtful; see the notes after them.", "structure": {"cell": {"a": 5.086, "b": 5.62, "c": 6.948, "alpha": 108.93, "beta": 90.8, "gamma": 116.69}, "sites": [["V", "1a", 0, 0, 0], ["V", "1b", 0, 0, 0.5], ["V", "2i", 0.3618, 0.733, 0.2758], ["V", "2i", 0.3721, 0.738, 0.7768], ["O", "2i", 0.0502, 0.3957, 0.1647], ["O", "2i", 0.1925, 0.9921, 0.2485], ["O", "2i", 0.2674, 0.8334, 0.5515], ["O", "2i", 0.3471, 0.3728, 0.6613], ["O", "2i", 0.4168, 0.1532, 0.939]], "relaxed_in": "r²SCAN+U (U = 1 eV on V)", "starting_structure": "a calculated one from the Open Quantum Materials Database"}, "values": {"refractive_index_at_long_wavelengths": 2.63, "electronic_permittivity": 6.92, "refractive_index_at_589_nm": 3.31, "refractive_index_at_589_nm_by_polarisation": {"at 21° from b": 3.02, "at 28° from c": 3.13, "at 56° from a": 3.75}, "birefringence_at_long_wavelengths": 0.291, "birefringence_at_589_nm": 0.733, "abbe_number": null, "onset_of_direct_absorption_at_1_per_μm_eV": 1.88, "onset_above_band_gap_eV": 0.12, "onset_of_direct_absorption_at_10_per_μm_eV": 2.02, "direct_absorption_at_589_nm_per_μm": 13, "efficiency_of_an_ideal_solar_cell_0.5_μm_thick_by_direct_absorption_percent": 23.2}, "measured": ["Measured on V3O5 (semiconducting low-temperature phase, P2/c): electronic permittivity 3.3 (single crystal, 296 K, reflectance spectra)."], "ground_state": {"method": "r²SCAN+U", "program": "dft", "energy_above_hull_meV_per_atom": 0, "magnetic_order": "ferromagnetic"}, "notes_on_the_results": {"notes": ["Every transition is moved up by 1.28 eV, which makes the least direct gap 1.88 eV, as in HSE06. The band gap in HSE06 is 1.76 eV, and without phonons nothing is absorbed between the two.", "The transition across r²SCAN+U's least direct gap, at a point near k = (0.12, 0.43, −0.02), is weak: its Kane energy 2|p|²/m is 0.02 eV, as a mean over polarisations. No transition at that point up to 3.0 eV higher has a mean Kane energy of 1 eV.", "The polarisations' onsets lie close together: their spread, from where one reaches 1 per μm to where all do, is 0.06 eV.", "Up to 9 eV, the mean ε₂, smoothed, has a peak of 6.7 at 2.7 eV.", "Light of 589 nm lies above the direct gap, so the index there is the real part of a complex one, which we haven't tested and which can change fast with the wavelength. The mean index doesn't rise from 656 nm to 486, where it is 3.33 and 3.08, so it has no Abbe number.", "Sunlight (AM1.5G) offers 20.9 mA/cm² above the band gap of 1.76 eV, of which a film 500 nm thick on a mirror, with no reflection at its front, absorbs 17.4 by direct transitions. With only the radiative loss of a perfect absorber with that gap, a film's efficiency would be 23.2%. That is as uncertain as the absorption near the edge.", "The shift exceeds the gap that it corrects, so the strength of the absorption near the edge is uncertain. Where that absorption is strong, the index is uncertain too, even at long wavelengths. In a magnet one shift for all transitions is crude, and those within an ion's own shell, which colour many such crystals, are missing.", "The remaining notes are on the crystal's structure and ground state.", "The crystal's relaxation began in space group P2_1/c with 32 atoms in the primitive cell, and didn't keep that symmetry."]}, "run_times": {"this_property": ["HSE06 single point with band energies (16 atoms, 48 k-points, bands at 11 k-points, spin-polarised): 86 s on 16 vCPUs (AMD EPYC).", "r²SCAN+U single point with independent-particle optics, 2 runs (16 atoms, 280 k-points, spin-polarised): 91 s (1 k-point for the optics, 50 empty bands) and 14 min (71 empty bands) on 16 vCPUs (AMD EPYC).", "Together these used 4.6 vCPU-hours."]}}